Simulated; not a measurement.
{"material": "amorphous Zr₀.₇Nb₀.₃O₂.₁₅ on GaN", "family": "amorphous insulators on GaN and silicon carbide", "design": {"channel": "GaN", "host": "Zr", "guest": "Nb", "share": 0.3, "nitrogen": 0}, "what": "one cell of amorphous Zr₀.₇Nb₀.₃O₂.₁₅", "formula": "Nb10Zr23O71", "method": "Quenched from the melt with the learned potential PET-MAD, which also gave the vibrations, and relaxed with its cell in r²SCAN (our DFT code). The gap with vibrations is from one snapshot, so its difference from the gap at rest is noisy. A gap is at Γ. It passes over one filled level for every 20 anions, and up to as many empty ones that are spread over fewer than ten atoms. The optical permittivity is from r²SCAN in VASP.", "check_against_measurements": {"summary": "Barriers for holes were compared with 18 photoemission values from three groups, mostly of simple oxides on GaN. A change of insulator within one group's values was 0.63 eV off, against 1.03 eV for predicting no change, but among the metal oxides alone it was hardly better than predicting no change. Barriers for electrons failed the same check (1.6 eV off, no better than no change), and oxynitrides, the interface's own dipole and the other properties are unchecked.", "properties": {"barrier for holes": {"bar": "missed, with an error in a change of 0.63 eV, where 0.5 was allowed and predicting no change gives 1.03", "least_change_taken_as_resolved": "0.65 eV"}}, "failed": {"barrier for electrons": "an error in a change of 1.63 eV, against a bar of 0.50 and 1.60 for predicting no change"}}, "known_limit": "Against 12 measured cases on GaN and SiC, ten of this method's conduction edges were within about 0.8 eV, as often high as low. MgO's was about 3 eV too low, and that of an oxide of Al and Ti 1.5 eV too high. So a change in the barrier for electrons between insulators was no better than predicting none.", "caveats": ["By our own rule, a cell is partly crystallised if its cations' strongest Bragg peak is over half a perfect crystal's. Glassy ones have 0.15 to 0.4 of it, and some lie between.", "The hybrid's gaps of these glasses can miss those of real films by about 2 eV either way. Silica's is 9.9 eV against a measured 8.9 (Afanas'ev and Stesmans, 2000), and MgO's barriers on GaN are 2.3 eV for holes and 0.1 for electrons, against a measured 1.2 and 2.8 (Supardan and colleagues, 2019)."], "quench_ps": 14.4, "partly_crystallised": false, "density_g_cm3": 4.603, "optical_permittivity_zz": 4.258, "gap_ev": {"r2scan": 3.972, "hse06": 5.043, "dielectric_dependent_pbe0": 5.672, "dielectric_dependent_pbe0_with_vibrations": 5.379}, "cations": {"Nb": {"anions_around": 5.7, "median_bond_angstrom": 1.966}, "Zr": {"anions_around": 6.304, "median_bond_angstrom": 2.117}}, "largest_force_left_ev_angstrom": 0.05, "structure_from_learned_potential": {"lattice_angstrom": [[11.458, 0.0, 0.0], [0.0, 11.458, 0.0], [0.0, 0.0, 11.458]], "sites_fractional": [["O", 0.3884, 0.1222, 0.6881], ["O", 0.8146, 0.6844, 0.2882], ["O", 0.978, 0.7414, 0.4403], ["O", 0.5211, 0.7782, 0.8216], ["O", 0.5918, 0.5317, 0.2194], ["O", 0.0682, 0.3535, 0.7819], ["O", 0.1584, 0.2091, 0.628], ["O", 0.5438, 0.1692, 0.85], ["Zr", 0.7415, 0.5212, 0.308], ["O", 0.2268, 0.3161, 0.0875], ["Zr", 0.642, 0.8147, 0.9512], ["O", 0.6139, 0.9799, 0.9725], ["O", 0.9538, 0.3159, 0.1931], ["Zr", 0.5223, 0.5767, 0.0683], ["Zr", 0.6201, 0.7766, 0.6687], ["O", 0.4075, 0.4943, 0.6976], ["Nb", 0.3654, 0.766, 0.9166], ["O", 0.3662, 0.6139, 0.1833], ["O", 0.9366, 0.9503, 0.4606], ["O", 0.1249, 0.4733, 0.9656], ["Nb", 0.5835, 0.1411, 0.6681], ["Zr", 0.5272, 0.9052, 0.4451], ["Zr", 0.8212, 0.835, 0.3874], ["O", 0.0892, 0.3766, 0.4401], ["O", 0.1529, 0.6034, 0.7477], ["O", 0.8923, 0.9111, 0.2379], ["Zr", 0.2575, 0.4125, 0.405], ["O", 0.6823, 0.6471, 0.0191], ["O", 0.4372, 0.8027, 0.3353], ["O", 0.6673, 0.9771, 0.355], ["Nb", 0.8771, 0.981, 0.0804], ["O", 0.8174, 0.4865, 0.1423], ["O", 0.411, 0.1414, 0.0596], ["O", 0.027, 0.8966, 0.9812], ["O", 0.3339, 0.6141, 0.9594], ["O", 0.8809, 0.4791, 0.9354], ["Nb", 0.954, 0.3017, 0.3516], ["O", 0.8527, 0.0166, 0.9075], ["O", 0.4572, 0.7891, 0.5802], ["Nb", 0.86, 0.3527, 0.0429], ["O", 0.7242, 0.1267, 0.7409], ["O", 0.3465, 0.3413, 0.2819], ["O", 0.5855, 0.2273, 0.2439], ["Zr", 0.2822, 0.6202, 0.6412], ["Zr", 0.2356, 0.1006, 0.5002], ["Nb", 0.0634, 0.3428, 0.6142], ["Nb", 0.075, 0.8569, 0.5393], ["O", 0.3898, 0.0064, 0.4835], ["O", 0.7757, 0.3346, 0.3804], ["O", 0.817, 0.8222, 0.0221], ["Zr", 0.3792, 0.1221, 0.8913], ["O", 0.7178, 0.3911, 0.7042], ["Zr", 0.3686, 0.9258, 0.6736], ["Zr", 0.4426, 0.2769, 0.1577], ["O", 0.3714, 0.9525, 0.8499], ["O", 0.7656, 0.089, 0.1075], ["O", 0.1818, 0.9798, 0.2068], ["O", 0.2936, 0.2772, 0.8386], ["O", 0.5581, 0.9713, 0.6451], ["O", 0.7157, 0.5403, 0.4784], ["O", 0.6324, 0.1671, 0.5122], ["O", 0.6851, 0.8091, 0.5044], ["Zr", 0.915, 0.856, 0.8392], ["Nb", 0.3224, 0.6875, 0.3196], ["O", 0.7215, 0.2868, 0.9988], ["O", 0.3254, 0.2629, 0.493], ["O", 0.9243, 0.2832, 0.5455], ["O", 0.4234, 0.4252, 0.0668], ["O", 0.2034, 0.9694, 0.6273], ["Nb", 0.1571, 0.9724, 0.0511], ["Zr", 0.3399, 0.3104, 0.6681], ["O", 0.1937, 0.1029, 0.9559], ["O", 0.5167, 0.3081, 0.6702], ["O", 0.1754, 0.7399, 0.301], ["O", 0.9272, 0.4844, 0.3587], ["O", 0.9532, 0.4878, 0.6473], ["O", 0.0017, 0.6559, 0.1374], ["Zr", 0.0277, 0.0271, 0.3103], ["O", 0.9686, 0.2562, 0.9695], ["O", 0.8794, 0.1448, 0.333], ["Zr", 0.8062, 0.4258, 0.5635], ["O", 0.2176, 0.4371, 0.5997], ["Zr", 0.2486, 0.488, 0.0948], ["O", 0.0096, 0.069, 0.1235], ["O", 0.1709, 0.5118, 0.2632], ["O", 0.2571, 0.8444, 0.0152], ["O", 0.5647, 0.4872, 0.9011], ["O", 0.9407, 0.6832, 0.878], ["Zr", 0.0223, 0.6264, 0.3018], ["Zr", 0.7006, 0.1206, 0.9249], ["Zr", 0.1405, 0.2845, 0.9413], ["Zr", 0.8594, 0.6361, 0.0395], ["O", 0.745, 0.8223, 0.7912], ["Nb", 0.5722, 0.4651, 0.7469], ["O", 0.1874, 0.7394, 0.545], ["O", 0.098, 0.1737, 0.3778], ["O", 0.9953, 0.8612, 0.685], ["O", 0.3111, 0.7607, 0.7542], ["O", 0.3296, 0.5757, 0.4473], ["Zr", 0.0214, 0.5296, 0.8192], ["O", 0.6259, 0.6064, 0.6869], ["Zr", 0.6992, 0.1575, 0.3486], ["O", 0.4903, 0.7602, 0.0371], ["O", 0.1506, 0.9577, 0.4229]]}, "structure_after_r2scan": {"lattice_angstrom": [[11.487, 0.205, -0.058], [0.205, 11.407, 0.069], [-0.058, 0.069, 11.465]], "sites_fractional": [["O", 0.3997, 0.1175, 0.6943], ["O", 0.8145, 0.6847, 0.2911], ["O", 0.9762, 0.7385, 0.4446], ["O", 0.5199, 0.7788, 0.8172], ["O", 0.5951, 0.5458, 0.2193], ["O", 0.0867, 0.3591, 0.7838], ["O", 0.158, 0.2074, 0.6335], ["O", 0.5475, 0.1997, 0.8447], ["Zr", 0.7432, 0.5223, 0.3095], ["O", 0.2439, 0.3208, 0.0924], ["Zr", 0.6353, 0.8238, 0.9448], ["O", 0.585, 0.9938, 0.9419], ["O", 0.9624, 0.315, 0.1949], ["Zr", 0.5232, 0.584, 0.0668], ["Zr", 0.6196, 0.7666, 0.6662], ["O", 0.4008, 0.4875, 0.7115], ["Nb", 0.3609, 0.7703, 0.9146], ["O", 0.3649, 0.6212, 0.1885], ["O", 0.9331, 0.9497, 0.4575], ["O", 0.1336, 0.4785, 0.9678], ["Nb", 0.5801, 0.14, 0.6618], ["Zr", 0.5257, 0.9066, 0.4459], ["Zr", 0.8168, 0.8352, 0.3883], ["O", 0.0905, 0.3737, 0.4432], ["O", 0.1464, 0.609, 0.74], ["O", 0.8932, 0.9056, 0.2371], ["Zr", 0.2589, 0.4131, 0.4077], ["O", 0.6784, 0.652, 0.0088], ["O", 0.4296, 0.8063, 0.3398], ["O", 0.6679, 0.9759, 0.3557], ["Nb", 0.8714, 0.9733, 0.0796], ["O", 0.8164, 0.4862, 0.1403], ["O", 0.4237, 0.14, 0.0662], ["O", 0.0194, 0.9011, 0.9764], ["O", 0.3372, 0.6173, 0.9636], ["O", 0.8872, 0.4802, 0.9358], ["Nb", 0.9557, 0.3034, 0.3537], ["O", 0.8414, 0.0148, 0.9055], ["O", 0.458, 0.7878, 0.5786], ["Nb", 0.8726, 0.352, 0.0442], ["O", 0.7184, 0.1155, 0.738], ["O", 0.3586, 0.3466, 0.2912], ["O", 0.5928, 0.2354, 0.2415], ["Zr", 0.2819, 0.6177, 0.6422], ["Zr", 0.2284, 0.1001, 0.4989], ["Nb", 0.0651, 0.3456, 0.6159], ["Nb", 0.0717, 0.8552, 0.5369], ["O", 0.3853, 0.0091, 0.4827], ["O", 0.7781, 0.3369, 0.3832], ["O", 0.8095, 0.8219, 0.0208], ["Zr", 0.4038, 0.1122, 0.9001], ["O", 0.7136, 0.3763, 0.7085], ["Zr", 0.3701, 0.9249, 0.673], ["Zr", 0.4432, 0.2809, 0.1601], ["O", 0.3667, 0.9489, 0.8502], ["O", 0.7454, 0.0693, 0.1025], ["O", 0.1788, 0.9803, 0.2052], ["O", 0.3084, 0.2688, 0.8449], ["O", 0.5588, 0.9666, 0.6344], ["O", 0.7181, 0.5407, 0.4808], ["O", 0.6334, 0.1664, 0.5089], ["O", 0.6838, 0.8022, 0.5031], ["Zr", 0.9113, 0.8569, 0.8343], ["Nb", 0.3189, 0.6914, 0.3256], ["O", 0.7401, 0.2803, 0.0015], ["O", 0.3184, 0.2572, 0.4965], ["O", 0.9283, 0.2821, 0.5475], ["O", 0.4292, 0.4329, 0.074], ["O", 0.205, 0.9695, 0.6263], ["Nb", 0.1497, 0.9761, 0.0501], ["Zr", 0.3386, 0.3065, 0.6724], ["O", 0.2047, 0.1036, 0.9646], ["O", 0.5122, 0.309, 0.6512], ["O", 0.169, 0.7403, 0.2995], ["O", 0.9294, 0.4832, 0.355], ["O", 0.9463, 0.4817, 0.6555], ["O", 0.9964, 0.6548, 0.136], ["Zr", 0.0228, 0.025, 0.3071], ["O", 0.988, 0.2611, 0.972], ["O", 0.8784, 0.146, 0.3289], ["Zr", 0.801, 0.4191, 0.5704], ["O", 0.2176, 0.4378, 0.5994], ["Zr", 0.2538, 0.4959, 0.0992], ["O", 0.9994, 0.0672, 0.1207], ["O", 0.1713, 0.511, 0.2662], ["O", 0.2461, 0.8434, 0.0091], ["O", 0.5672, 0.4829, 0.9063], ["O", 0.9404, 0.6854, 0.8794], ["Zr", 0.0206, 0.6281, 0.3009], ["Zr", 0.696, 0.1259, 0.9203], ["Zr", 0.1591, 0.2877, 0.9442], ["Zr", 0.8546, 0.6346, 0.0368], ["O", 0.7419, 0.8189, 0.788], ["Nb", 0.5679, 0.4546, 0.7531], ["O", 0.1907, 0.739, 0.5389], ["O", 0.0933, 0.1716, 0.3757], ["O", 0.996, 0.8636, 0.6838], ["O", 0.3106, 0.7589, 0.7522], ["O", 0.3327, 0.5732, 0.4504], ["Zr", 0.0265, 0.5316, 0.8227], ["O", 0.6176, 0.5944, 0.6891], ["Zr", 0.7014, 0.1571, 0.3484], ["O", 0.4881, 0.7706, 0.0337], ["O", 0.1463, 0.9549, 0.423]]}, "run_times": ["r²SCAN and HSE06 on the channel's crystal in our DFT code (4 atoms): 11 s on 16 vCPUs (Intel Xeon).", "melt, quench and vibrations of the glass with PET-MAD, 6 runs (104 atoms): 1,535 to 2,185 s each on 4 vCPUs (AMD EPYC).", "r²SCAN relaxation of the glass in our DFT code, 6 runs (104 atoms): 171 to 678 s each on 16 vCPUs (AMD EPYC, Intel Xeon).", "levels of the glass in our DFT code, once with HSE06 and twice with dielectric-dependent PBE0, 6 runs (104 atoms): 225 to 460 s each on 16 vCPUs (AMD EPYC, Intel Xeon).", "melt and quench of the insulator on the channel with PET-MAD, 10 runs (281 atoms): 625 to 1,730 s each on 16 vCPUs (AMD EPYC, Intel Xeon).", "r²SCAN relaxation of the stack in our DFT code, 10 runs (371 atoms): 413 to 655 s each on 16 vCPUs (AMD EPYC, Intel Xeon)."]}